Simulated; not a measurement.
{"formula": "Pr2Te4O11", "space_group": "C2/c", "property": "lattice thermal conductivity", "of": {"temperature_K": 300}, "method": {"name": "the phonons' Boltzmann equation with three-phonon, four-phonon and isotope scattering, and wave-like tunnelling between branches, on forces from r²SCAN", "program": "Our DFT code, phono3py 4.13 and FourPhonon 1.3, with our own scripts for the force constants", "known_error": "In our test of r²SCAN near 300 K on 44 crystals that are bonded in three dimensions, it lay typically 13% above single crystals' measured values and 50% above polycrystals', and one in ten was off by a factor of 2."}, "notes": ["The conductivity is a mean over directions, for the perfect lattice as it is at 0 K, whether or not that survives to this temperature.", "The force constants were fitted to the forces in 70 randomly displaced supercells, with Born charges found by perturbation theory in our DFT code with r²SCAN.", "The strongest bonds set the cubic forces' share, which says little of a loosely held atom.", "The carriers' medians are weighted by the heat that each mode carries, and that of the free path needn't be the product of the other two. These medians follow whichever modes still carry the heat, so more scattering can raise them.", "The carriers' speed along a direction is only its part that way, and the figures that name no direction are of the mean.", "Branches are counted from the lowest at each wavevector.", "The phonons' mesh has 162 wavevectors, and a listed mode's share of the heat is that of all its equivalent wavevectors together. The modes nearest Γ also stand for the longer waves that the mesh misses, so their shares, and those of the lowest frequencies, depend on the mesh.", "Tunnelling between branches is in the conductivity, and is left out of the shares of the heat and of the medians.", "The 4f levels of Pr, which scatter phonons and hold heat in a real crystal, are left out.", "An element's sites are numbered in the order in which the structure lists them.", "Wavevectors q are in the reciprocal axes of the conventional cell.", "Our tests of these vibrations against measurement had no crystal with a partly filled 4f shell in the core.", "The values leave out spin–orbit coupling.", "The remaining notes are on the crystal's structure and ground state.", "Pr is calculated as trivalent, with its 4f electrons held in the core, so their moment and levels are left out. Its PAW file is pslibrary's, regenerated with an added f projector that was set by agreement with VASP.", "Pr's filled 4f level can really lie above the anions' bands, and narrow the gap greatly.", "The gap in r²SCAN is usually too narrow, unless a real 4f level lies inside it.", "The ground state's values with spin–orbit coupling are our DFT code's without it, plus the changes that VASP finds in r²SCAN, since our DFT code can't add it with our PAW files that hold 4f electrons in the core."], "structure": {"cell": {"a": 12.756, "b": 5.283, "c": 16.475, "beta": 105.44}, "sites": [["Pr", "8f", 0.1178, 0.2449, 0.0375], ["Te", "8f", 0.1184, 0.2261, 0.7011], ["Te", "8f", 0.1319, 0.2205, 0.3727], ["O", "4e", 0, 0.6522, 0.25], ["O", "8f", 0.0255, 0.0953, 0.6008], ["O", "8f", 0.0734, 0.3765, 0.4531], ["O", "8f", 0.1456, 0.45, 0.1716], ["O", "8f", 0.2073, 0.0389, 0.9421], ["O", "8f", 0.2515, 0.4312, 0.3727]], "relaxed_in": "r²SCAN", "starting_structure": "a measured one from the Crystallography Open Database"}, "values": {"conductivity_W_per_m_K": 1.9, "conductivity_by_axis_W_per_m_K": {"a": 2.5, "b": 1.9, "c": 1.9}, "principal_conductivities_W_per_m_K": [1.1, 1.9, 2.8], "isotopically_pure_conductivity_W_per_m_K": 1.9, "conductivity_in_100_nm_grains_W_per_m_K": 1.5, "conductivity_by_axis_within_one_100_nm_grain_W_per_m_K": {"a": 2.0, "b": 1.4, "c": 1.4}, "frequency_below_which_heat_is_carried_in_100_nm_grains_cm-1": {"50%": 46, "90%": 182}, "percent_of_heat_by_the_lowest_three_branches_in_100_nm_grains": 45, "lattice_thermal_diffusivity_mm2_per_s": 0.92, "isochoric_heat_capacity_MJ_per_m3_K": 2.1, "heat_carriers": {"median_free_path_nm": 27, "median_speed_km_per_s": 2.3, "median_lifetime_ps": 11, "percent_of_heat_capacity_that_carries_half_the_heat": 0.5}, "heat_carriers_along_the_best_direction": {"median_speed_km_per_s": 2.0, "median_lifetime_ps": 11, "percent_of_heat_capacity_that_carries_half_the_heat": 0.3}, "heat_carriers_along_the_worst_direction": {"median_speed_km_per_s": 1.4, "median_lifetime_ps": 11, "percent_of_heat_capacity_that_carries_half_the_heat": 0.26}, "frequency_below_which_heat_is_carried_cm-1": {"50%": 38, "90%": 138}, "percent_of_heat_by_frequency_cm-1": {"0 to 50": 69, "50 to 100": 17, "100 to 150": 5, "150 to 200": 2, "200 to 250": 2, "250 to 300": 1, "over 300": 4}, "percent_of_heat_by_branch": {"1": 16, "2": 20, "3": 19, "4": 8, "5": 12, "6": 4, "7 to 102": 21}, "modes_that_carry_the_most_heat": [{"branch": 3, "at": "q = (0, 0, 1/3)", "equivalent_wavevectors": 2, "frequency_cm-1": 25, "speed_km_per_s": 4.0, "lifetime_ps": 38, "percent_of_heat": 6.4}, {"branch": 3, "at": "q = (0, 1/9, 0)", "equivalent_wavevectors": 2, "frequency_cm-1": 27, "speed_km_per_s": 3.7, "lifetime_ps": 30, "percent_of_heat": 4.2}, {"branch": 5, "at": "q = (0, 1/9, 1/3)", "equivalent_wavevectors": 4, "frequency_cm-1": 38, "speed_km_per_s": 3.5, "lifetime_ps": 16, "percent_of_heat": 3.8}, {"branch": 2, "at": "q = (0, 0, 1/3)", "equivalent_wavevectors": 2, "frequency_cm-1": 17, "speed_km_per_s": 2.4, "lifetime_ps": 49, "percent_of_heat": 3.1}, {"branch": 2, "at": "q = (0, 1/9, 0)", "equivalent_wavevectors": 2, "frequency_cm-1": 19, "speed_km_per_s": 2.6, "lifetime_ps": 42, "percent_of_heat": 2.9}, {"branch": 2, "at": "q = (1/3, 0, −1/3)", "equivalent_wavevectors": 2, "frequency_cm-1": 28, "speed_km_per_s": 2.9, "lifetime_ps": 26, "percent_of_heat": 2.8}, {"branch": 3, "at": "q = (1/3, 0, 0)", "equivalent_wavevectors": 2, "frequency_cm-1": 40, "speed_km_per_s": 4.1, "lifetime_ps": 11, "percent_of_heat": 2.4}, {"branch": 2, "at": "q = (1/3, 0, 0)", "equivalent_wavevectors": 2, "frequency_cm-1": 22, "speed_km_per_s": 2.4, "lifetime_ps": 29, "percent_of_heat": 2.2}], "heat_capacity_weighted_anharmonic_linewidth_percent_of_frequency": 2.7, "cubic_forces_at_classical_thermal_displacements_percent_of_harmonic": 16, "four_phonon_percent_of_heat_carrying_phonons_scattering": 11, "tunnelling_percent_of_conductivity": 21}, "ground_state": {"method": "r²SCAN", "program": "our DFT code", "energy_above_hull_meV_per_atom": 0, "magnetic_order_without_4f_moments": "none"}, "notes_on_the_results": {"notes": ["The direction of the lowest principal value lies 28° from the normal to a and b.", "The conductivity would be 11% higher without four-phonon scattering, and unchanged in the relaxation-time approximation.", "Our own correction for the longest sound waves, which phono3py's mesh samples poorly, gives 15% of the conductivity.", "The grains' walls are taken to scatter every phonon. The conductivity in grains includes 0.40 W/(m K) of tunnelling, which was calculated again with the walls' scattering added to the modes' widths. The values by axis within one grain include tunnelling.", "Tunnelling isn't calculated again for the mean values without four-phonon scattering and with one isotope of each element, but is held at 0.40 W/(m K).", "By the fitted force constants, the lowest optical mode at Γ is 38 cm⁻¹, with 47% of its kinetic energy on Te (35% on Te2 and 13% on Te1), 36% on Pr and 17% on O; and the lowest mode of the waves that double the cell, at q = (0, 0, 1/2), is 23 cm⁻¹, with 51% of its kinetic energy on Te (28% on Te2 and 23% on Te1), 30% on Pr and 18% on O. Under 40 cm⁻¹ the fit can be off by tens of cm⁻¹, and can hide a weak instability. A mode can be low because its atoms are heavy, so these shares needn't show which atom is held most loosely.", "A separate calculation of its harmonic spectrum, by frozen waves, found no imaginary mode at its own wavevectors."]}, "run_times": {"this_property": ["Drawing of randomly displaced supercells: 3 s on 4 vCPUs (AMD EPYC).", "Our DFT code, r²SCAN single point, 74 runs: from 12 s (102 atoms, 2 k-points) to 69 s (170 atoms, 3 k-points) on 16 vCPUs, summing to 38 min.", "Our DFT code, r²SCAN DFPT permittivity and Born charges with their ground state (34 atoms, 25 k-points, 160-point k-mesh for the field's response in a reduced basis): 22 min on 16 vCPUs (Intel Xeon).", "phono3py and FourPhonon, phonon Boltzmann transport with three-phonon scattering and randomly sampled four-phonon processes, after a fit of force constants to given forces (34 atoms, 162 three-phonon q-points): 13 min on 16 vCPUs (AMD EPYC).", "Together these used 19 vCPU-hours."]}}